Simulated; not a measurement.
{"formula": "Tb3In5S12", "space_group": "P2_1/m", "property": "elastic stiffness", "method": {"name": "r²SCAN, from the stresses under strains of about 1% with the atoms relaxed, at 0 K", "program": "our DFT code", "known_error": "In our tests of r²SCAN on semiconductors and insulators without moments, the bulk modulus was typically 6% from the measured one (167 crystals), and the shear modulus 4%, mostly too high (57)."}, "notes": ["The constants are the independent ones, in Voigt's notation, with x along a and y in the plane of a and b.", "The first three moduli are a polycrystal's, as Hill's means of Reuss's and Voigt's bounds, and they give the sound speeds and the Debye temperature. The hydrostatic bulk modulus is a single crystal's, in the limit of zero pressure. The minimum conductivity is Cahill's estimate of what vibrations alone would carry in the same solid fully disordered, at high temperature, and isn't the crystal's.", "An elastically stable crystal can still have unstable vibrations.", "With 4f held in the core, any softening from those electrons' order or their response to a strain is left out. In our tests on 19 such crystals of trivalent lanthanides, eight of them elements, the bulk modulus was typically 4% from the measured one.", "The remaining notes are on the crystal's structure and ground state.", "Tb is calculated as trivalent, with its 4f electrons held in the core, so their moment and levels are left out. Its PAW file is pslibrary's, regenerated with an added f projector that was set by agreement with VASP.", "The gap in r²SCAN is typically 20 to 30% too narrow, by our tests."], "values": {"bulk_modulus_GPa": 64.9, "shear_modulus_GPa": 27.0, "young_modulus_GPa": 71.2, "poisson_ratio": 0.32, "elastically_stable": true, "elastic_constants_GPa": {"C11": 123, "C12": 48.4, "C13": 50.2, "C22": 124, "C23": 30.6, "C33": 97.5, "C44": 13.4, "C55": 30.4, "C66": 31.0, "C15": -9.1, "C25": -6.1, "C35": -10.3, "C46": -2.8}, "density_g_per_cm3": 5.26, "hydrostatic_bulk_modulus_GPa": 62.8, "bulk_modulus_bounds_GPa": [62.8, 67.0], "shear_modulus_bounds_GPa": [24.8, 29.3], "universal_anisotropy_index": 0.98, "bulk_over_shear_modulus": 2.4, "young_moduli_along_x_y_z_GPa": [87.5, 103, 74.5], "linear_compressibilities_along_x_y_z_per_TPa": [3.44, 5.14, 7.35], "longitudinal_sound_speed_km_per_s": 4.38, "transverse_sound_speed_km_per_s": 2.27, "mean_sound_speed_km_per_s": 2.54, "debye_temperature_K": 267, "minimum_lattice_thermal_conductivity_W_per_m_K": 0.62}, "measured": ["Measured: density 5.26 g/cm³ (monoclinic, X-ray density).", "Measured: density 5.4 g/cm³ (monoclinic)."], "structure": {"cell": {"a": 10.963, "b": 3.893, "c": 21.336, "beta": 96.05}, "sites": [["Tb", "2e", 0.0288, 0.25, 0.412], ["Tb", "2e", 0.7131, 0.25, 0.7148], ["Tb", "2e", 0.914, 0.25, 0.2348], ["In", "2e", 0.2399, 0.25, 0.9413], ["In", "2e", 0.3512, 0.25, 0.6667], ["In", "2e", 0.5443, 0.25, 0.1744], ["In", "2e", 0.6506, 0.25, 0.527], ["In", "2e", 0.8339, 0.25, 0.8859], ["S", "2e", 0.0603, 0.25, 0.8596], ["S", "2e", 0.1354, 0.25, 0.038], ["S", "2e", 0.1643, 0.25, 0.2103], ["S", "2e", 0.2789, 0.25, 0.3876], ["S", "2e", 0.2919, 0.25, 0.7828], ["S", "2e", 0.4215, 0.25, 0.5526], ["S", "2e", 0.4866, 0.25, 0.2901], ["S", "2e", 0.6074, 0.25, 0.8422], ["S", "2e", 0.6205, 0.25, 0.0623], ["S", "2e", 0.7979, 0.25, 0.349], ["S", "2e", 0.8752, 0.25, 0.5085], ["S", "2e", 0.9635, 0.25, 0.6843]], "relaxed_in": "r²SCAN", "starting_structure": "a measured one from the Crystallography Open Database"}, "ground_state": {"method": "r²SCAN", "program": "our DFT code", "energy_above_hull_meV_per_atom": 6, "magnetic_order_without_4f_moments": "none"}, "run_times": {"this_property": ["Our DFT code, r²SCAN relaxation in a fixed cell for the elastic constants, 9 runs (40 atoms, 20 k-points): from 33 s (3 steps) to 97 s (6 steps) on 16 vCPUs, summing to 10 min."]}}